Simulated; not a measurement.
{"formula": "CoMnS4", "space_group": "P2_1/c", "property": "a calculation that gave no result", "of": {"calculation": "magnetocrystalline anisotropy", "settings": {"functional": "r2SCAN", "self-consistent": false}}, "method": {"name": "magnetocrystalline anisotropy, for the crystal as relaxed in r²SCAN", "program": "dft"}, "notes": ["The remaining notes are on the crystal's structure and ground state.", "Without a U, r²SCAN can turn an insulating sulfide or selenide with moments into a metal, as r²SCAN did GaV₄S₈ in our tests, though most such metals had no gap in HSE06 either.", "r²SCAN can give a metal moments that are too large, or that the real one lacks, and can choose the wrong order."], "structure": {"cell": {"a": 5.804, "b": 5.886, "c": 5.863, "beta": 90.15}, "sites": [["Co", "2a", 0, 0, 0], ["Mn", "2d", 0.5, 0, 0.5], ["S", "4e", 0.0941, 0.1079, 0.3933], ["S", "4e", 0.385, 0.5968, 0.4045]], "relaxed_in": "r²SCAN", "starting_structure": "a calculated one from the Alexandria database"}, "ground_state": {"method": "r²SCAN", "program": "dft", "energy_above_hull_meV_per_atom": 77, "magnetic_order": "ferrimagnetic"}, "notes_on_the_results": {"notes": ["The anisotropy is not settled, since the spins' response to spin–orbit coupling comes out unstable. An unstable response may be the method's fault, or the calculated collinear order may be no minimum."]}, "run_times": {"this_calculation": ["r²SCAN single point with force-theorem magnetic anisotropy, stopped by an error, 3 runs (12 atoms, 224 k-points, spin-polarised): 57 s to 1.9 min each on 16 vCPUs, summing to 4.0 min."]}}